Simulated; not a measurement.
{"formula": "Cs2HfI6", "space_group": "Fm-3m", "property": "Seebeck coefficient against doping and temperature", "of": {"carriers": "holes"}, "method": {"name": "Boltzmann equation at a constant relaxation time, on HSE06's bands with spin–orbit coupling, as our own script fitted them to its levels and r²SCAN's", "program": "The DFT code and BoltzTraP2 26.3.1", "known_error": "In our only tests with gaps over 1 eV in r²SCAN, on three oxides and TiCoSb, whose gaps reach 2.2 eV, it fell short of all 14 measured coefficients, typically by a third."}, "notes": ["BoltzTraP2 interpolated the bands from 50 k-points that symmetry leaves distinct, and misses further points near the edges by about 1 meV.", "Each mass is that of one parabolic band with as many holes and the same conductivity or Seebeck coefficient.", "While one sign of carrier conducts, the coefficient depends on how the relaxation time changes with energy, and not on its length. The second set of values has scattering in proportion to the density of states, which in doped crystals missed measurements by more, nearly always falling short, and sometimes had the wrong sign.", "Doping only moves the Fermi level in the static crystal's bands, which is crude at 10²¹ per cm³. Phonon drag and polarons are left out, and whether the crystal can be so doped or so heated isn't calculated.", "The remaining notes are on the crystal's structure and ground state.", "The gap of a halide in r²SCAN+rVV10 is typically 25 to 35% too narrow, by our tests.", "With spin–orbit coupling a gap in r²SCAN+rVV10 is usually too narrow, so it needn't be nearer the real one than the gap without."], "values": {"net_doping_per_cm3": [1e+18, 1e+19, 1e+20, 1e+21], "seebeck_coefficient_microvolt_per_K": {"300 K": [600, 403, 219, 92], "600 K": [716, 518, 323, 150], "900 K": [767, 569, 372, 182]}, "seebeck_coefficient_with_scattering_by_density_of_states_microvolt_per_K": {"300 K": [511, 315, 141, 35], "600 K": [627, 429, 238, 86], "900 K": [694, 496, 301, 127]}, "conductivity_over_relaxation_time_1e18_per_ohm_m_s": {"300 K": [0.027, 0.27, 2.6, 23], "600 K": [0.023, 0.23, 2.3, 21], "900 K": [0.02, 0.2, 2.0, 18]}, "fermi_level_below_the_valence_band_top_eV": {"300 K": [-0.11, -0.05, 0.02, 0.14], "600 K": [-0.29, -0.17, -0.04, 0.11], "900 K": [-0.49, -0.32, -0.13, 0.07]}, "conductivity_mass_in_electron_masses": {"300 K": [1.1, 1.1, 1.1, 1.2], "600 K": [1.2, 1.2, 1.2, 1.4], "900 K": [1.4, 1.4, 1.4, 1.5]}, "seebeck_mass_in_electron_masses": {"300 K": [2.3, 2.3, 2.4, 3.3], "600 K": [2.8, 2.8, 2.8, 3.0], "900 K": [2.8, 2.8, 2.8, 2.7]}, "highest_power_factor_over_relaxation_time_1e10_W_per_m_K2_s": {"300 K": 19, "600 K": 47, "900 K": 60}, "doping_at_that_power_factor_per_cm3": {"300 K": 1e+21, "600 K": 1e+21, "900 K": 1e+21}, "seebeck_coefficient_at_that_power_factor_microvolt_per_K": {"300 K": 92, "600 K": 150, "900 K": 182}, "with_a_coefficient_of_at_least_100_microvolt_per_K": {"highest_power_factor_over_relaxation_time_1e10_W_per_m_K2_s": {"300 K": 19}, "doping_at_that_power_factor_per_cm3": {"300 K": 8e+20}, "seebeck_coefficient_at_that_power_factor_microvolt_per_K": {"300 K": 101}}, "gap_of_these_bands_eV": 2.78}, "structure": {"cell": {"a": 11.579}, "sites": [["Cs", "8c", 0.25, 0.25, 0.25], ["Hf", "4a", 0, 0, 0], ["I", "24e", 0.2456, 0, 0]], "relaxed_in": "r²SCAN+rVV10", "starting_structure": "a measured one from the Crystallography Open Database"}, "ground_state": {"method": "r²SCAN+rVV10", "program": "dft", "energy_above_hull_meV_per_atom": 0, "magnetic_order": "none"}, "notes_on_the_results": {"notes": ["The bands are r²SCAN's, corrected by a fit to HSE06's own levels at 33 k-points. Near the edges the fit misses a point that is left out of it by about 4 meV, on average.", "The bands have a gap of 2.78 eV, against a gap of 2.20 eV in r²SCAN with spin–orbit coupling.", "Within 0.3 eV of their top, the valence bands have maxima at Γ (one valley, shared by 2 bands) and at Γ (one valley, shared by 2 bands, 0.04 eV lower).", "The highest power factor is sought among the dopings of 10¹⁷ to 10²¹ per cm³ that give the coefficient the carriers' own sign, and leave the Fermi level within 0.5 eV of the gap. At 300, 600 and 900 K it is still rising at one of those limits. At 300 K its coefficient is under 100 μV/K in size, so the carriers' own conduction of heat would leave a poor thermoelectric."]}, "run_times": {"this_property": ["r²SCAN single point, 2 runs (9 atoms): 8 s (3×3×3 k-mesh) and 10 s (5×5×5 k-mesh) on 4 vCPUs (AMD EPYC).", "r²SCAN single point with band energies, 2 runs (9 atoms, 3×3×3 k-mesh): 11 s (bands at 22 k-points) and 11 s (bands at 15 k-points) on 4 vCPUs (AMD EPYC).", "r²SCAN+SOC single point with band energies, 2 runs (9 atoms, 3×3×3 k-mesh): 12 s (bands at 10 k-points) and 26 s (bands at 53 k-points) on 16 vCPUs (AMD EPYC).", "r²SCAN+SOC single point with band energies, 3 runs (9 atoms, 3×3×3 k-mesh): from 15 s (bands at 3 k-points) to 22 s (bands at 7 k-points) on 4 vCPUs (AMD EPYC), summing to 58 s.", "Gaussian-process model of a hybrid's correction to the bands, 3 runs: 1 s each on 4 vCPUs (AMD EPYC), summing to 3 s.", "HSE06+SOC single point with band energies, 2 runs (9 atoms, 2×2×2 k-mesh, light settings): 1.8 min (bands at 18 k-points) and 2.0 min (bands at 12 k-points) on 16 vCPUs (AMD EPYC).", "BoltzTraP2, band interpolation and Boltzmann transport (9 atoms, 9 bands, 50 irreducible k-points): 4 s on 4 vCPUs (AMD EPYC).", "BoltzTraP2, band interpolation and search for valleys (9 atoms, 9 bands, 50 irreducible k-points): 2 s on 4 vCPUs (AMD EPYC).", "Together these used 79 vCPU-minutes."]}}